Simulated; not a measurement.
{"formula": "CuSi2P3", "space_group": "Cc", "property": "point defect", "of": {"defect": "As on Si's site", "site": ["Si", "4a", 0.4834, 0.0824, 0.4958]}, "method": {"name": "r²SCAN supercell at one k-point, searched from several starting structures in PBEsol, corrected for its size, and set against HSE06's band edges", "program": "VASP 6.6.1, with our DFT code for the band edges and the permittivity, and pydefect 0.10.1 for the correction", "known_error": "Twenty donors' levels were 0.15 eV from measured ones on average, but the seven deeper than 0.1 eV were 0.4 off and the worst 1.4; formation energies were 0.5 eV off for Schottky and Frenkel pairs, nearly all in halides, and a like calculation of neutral oxygen vacancies was 0.8 eV off."}, "notes": ["Only the nearest neighbours are listed, so longer bonds may be left out."], "caution": "Some of these results are doubtful; see the notes after them.", "structure": {"cell": {"a": 6.383, "b": 11.104, "c": 6.389, "beta": 109.06}, "sites": [["Cu", "4a", 0, 0.0859, 0], ["Si", "4a", 0.0054, 0.249, 0.497], ["Si", "4a", 0.4834, 0.0824, 0.4958], ["P", "4a", 0.1176, 0.0832, 0.3729], ["P", "4a", 0.1245, 0.2526, 0.8769], ["P", "4a", 0.1267, 0.4183, 0.374]], "relaxed_in": "r²SCAN", "starting_structure": "a calculated one from the Alexandria database"}, "values": {"host_band_gap_eV": 0.98, "stable_charges": [1, 0], "transition_levels": [{"charges": "+1/0", "above_valence_band_eV": 0.81, "below_conduction_band_eV": 0.17}], "formation_energy_with_fermi_level_at_valence_band_top_eV": {"+1": 0.6, "0": 1.41, "-1": 2.53}, "formation_energy_with_fermi_level_in_mid_gap_eV": 1.09, "growth_for_these_energies": {"favours_the_defect": "most", "chemical_potentials_from_elements_at_0_K_eV": {"As": 0.0, "Si": -0.51}, "in_equilibrium_with": ["elemental As", "solid Cu₂P₇ from the Materials Project", "solid CuP₂ from the Materials Project"]}, "unpaired_electrons": {"+1": 0, "0": 1}, "capture_of_a_carrier": {"charge_before": 0, "captures": "hole", "zero_phonon_line_eV": 0.81, "relaxation_energy_eV": 0.16, "mean_phonon_energy_meV": 38, "huang_rhys_factor": 4.1, "classical_barrier_to_nonradiative_capture_eV": 0.68, "emission_peak_if_radiative_eV": 0.65, "emission_width_at_300_K_eV": 0.23}}, "ground_state": {"method": "r²SCAN", "program": "our DFT code", "energy_above_hull_meV_per_atom": 0, "magnetic_order": "none"}, "notes_on_the_results": {"notes": ["Charges from +1 to −1 were calculated, in a supercell of 48 atoms whose images lie 9.8 Å apart. There, at one mean-value k-point, away from Γ, VASP relaxed twelve defect structures with PBEsol, and then, with r²SCAN, the best at each charge that the defect held. A relaxation stops, often at its first step in the second functional, once it is predicted to gain under 4 meV more in the first or 8 meV in the second, and that gain is counted. One that runs out of steps may have up to 50 meV left. The size correction (after Kumagai and Oba) uses a static permittivity of 12.4 to 13.1 by axis, from our DFT code's perturbation theory with r²SCAN. That functional gives this crystal a direct gap of only 0.52 eV, so the permittivity is a rough one, from a coarse k-mesh that avoids the points of high symmetry. Of two sites it is on the one that is lowest at a charge of +1, by 0.01 eV in PBEsol. Its other charges were started only there, and on another site its levels may differ.", "Aligned by the mean electrostatic potential, HSE06's valence-band top lies 0.39 eV below r²SCAN's, and its conduction-band bottom 0.06 eV above r²SCAN's, whose gap is 0.52 eV with the supercell's settings. Unless it is said below, a deep level stays put while those edges move, so its depth changes by that edge's shift.", "No negative state was found to be stable in the gap (though the crossing (0/−1) lies only 0.13 eV inside the conduction band).", "At a charge of +1, it has 4 P at 2.30 to 2.39 Å, where Si had 4 P at 2.21 to 2.29 Å. At a charge of 0, with one unpaired electron and 51% of the atoms' spin on two P and one As, it has 4 P at 2.32 to 2.47 Å, where Si had 4 P at 2.21 to 2.29 Å.", "At a charge of 0 the defect can capture a hole from the valence-band top, which frees 0.81 eV. The atoms then move, by 1.4 amu^½ Å in mass-weighted distance, and give 0.16 eV to phonons, so the emission peaks at 0.65 eV. By the forces that set off that motion, the phonons' mean energy is 38 meV, and so the Huang–Rhys factor is 4.1. That makes the band 0.18 eV wide at half its height in the cold, and 0.23 eV at 300 K. The two states' parabolas cross 0.68 eV up, which is the classical barrier to capture without light. Any error in HSE06's gap passes into these energies. Stiff modes rule the phonons' mean energy, so the Huang–Rhys factor is a lower bound. In our tests in GaN, this method's emission peaks were 0.15 to 0.9 eV too low.", "The remaining notes are on the crystal's structure and ground state.", "At its size, the gap in r²SCAN is typically 20 to 40% too narrow, by our tests, and can be under half the real one."]}, "run_times": {"this_property": ["Our DFT code, r²SCAN single point (12 atoms, 36 k-points): 8 s on 4 vCPUs (AMD EPYC).", "Our DFT code, HSE06 single point with band energies (12 atoms, 80 k-points, bands at 4 k-points): 1.9 min on 16 vCPUs (AMD EPYC).", "Our DFT code, r²SCAN single point with band energies (12 atoms, 100 k-points, bands at 4 k-points): 13 s on 4 vCPUs (AMD EPYC).", "Our DFT code, r²SCAN DFPT permittivity and Born charges with their ground state (12 atoms, 36 k-points): 66 s on 16 vCPUs (AMD EPYC).", "Our DFT code, r²SCAN DFPT Γ-point phonons with their ground state (12 atoms, 36 k-points): 7.7 min on 16 vCPUs (AMD EPYC).", "pydefect, finite-size charge corrections, 15 runs: 2 to 3 s each on 4 vCPUs (AMD EPYC), summing to 33 s.", "Its runs, timed or not, include those on the perfect crystal, and any on an element, but not those behind its hull of competing phases."]}}